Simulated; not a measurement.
{"formula": "ZrNbC2", "space_group": "P4/mmm", "property": "plasma frequency and Fermi velocity", "method": {"name": "r²SCAN", "program": "The DFT code and BoltzTraP2 26.3.1", "known_error": "In our tests on 28 metals, its plasma frequencies missed the measured ones by 13% in the median and were mostly too high, most of all in the magnets Fe and FeSn, at 1.7 and 2.6 times the measured."}, "notes": ["BoltzTraP2 interpolated the bands from 356 irreducible k-points. The sums over the Fermi surface are at 300 K, without spin–orbit coupling. The plasma frequency is Drude's, unscreened. All electrons are taken to have one mean free path λ, which isn't calculated. Correlations that make electrons heavier are left out."], "structure": {"cell": {"a": 3.25, "c": 4.576}, "sites": [["Zr", "1a", 0, 0, 0], ["Nb", "1d", 0.5, 0.5, 0.5], ["C", "1b", 0, 0, 0.5], ["C", "1c", 0.5, 0.5, 0]], "relaxed_in": "r²SCAN", "starting_structure": "a calculated one from the Open Quantum Materials Database"}, "values": {"plasma_frequency_eV": 5.95, "rms_fermi_velocity_1e5_m_per_s": 7.45, "resistivity_times_mean_free_path_1e-16_ohm_m2": 10.5, "lowest_plasma_frequency_eV": 5.72, "highest_plasma_frequency_eV": 6.38, "resistivity_times_mean_free_path_along_best_axis_1e-16_ohm_m2": 9.37, "resistivity_times_mean_free_path_along_worst_axis_1e-16_ohm_m2": 11.2}, "ground_state": {"method": "r²SCAN", "program": "dft", "energy_above_hull_meV_per_atom": 33, "magnetic_order": "none"}, "notes_on_the_results": {"notes": ["The plasma frequency is 5.72 eV in the ab plane and 6.38 along c, with a root mean square of 5.95. On their own k-mesh, these sums have 0.29 states per eV and atom at the Fermi level.", "The resistivity times λ is 11.2 × 10⁻¹⁶ Ω m² in the ab plane and 9.37 along c, with a harmonic mean of 10.5.", "The remaining notes are on the crystal's structure and ground state.", "The crystal lies 33 meV per atom above another structure of this formula, one from the Materials Project in space group R-3m."]}, "run_times": {"this_property": ["r²SCAN single point with band energies, 3 runs (4 atoms, 864 k-points): from 6 s (bands at 144 k-points) to 11 s (bands at 320 k-points) on 4 vCPUs (AMD EPYC), summing to 25 s.", "BoltzTraP2, band interpolation and Boltzmann transport, 2 runs (4 atoms, 6 bands): 10 s (144 irreducible k-points) and 10 s (356 irreducible k-points) on 4 vCPUs (Intel Xeon).", "Together these used 3.0 vCPU-minutes."]}}